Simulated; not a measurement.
{"formula": "Ba3CrN3", "space_group": "P6_3/m", "property": "electron–phonon coupling and superconductivity", "method": {"name": "An attempt at harmonic phonons and their coupling to the electrons by linear response in r²SCAN, without spin–orbit coupling, and then at the isotropic Eliashberg equations, with an assumed μ* of 0.13, the conventional value (arXiv:cond-mat/9604124), which we take at the phonons' root mean square energy", "program": "dft"}, "notes": ["The DFT code relaxed the crystal again in r²SCAN, where its volume is the same. Linear response gave its harmonic phonons and their coupling to the electrons, on a mesh that stands for a supercell 16 Å wide. The electrons' smearing of 0.4 eV, with which the phonons were calculated, can hide a weak charge-density wave. For the sums over the Fermi surface, the phonons and their coupling were interpolated onto a much denser mesh.", "With an eighth of the points on the mesh for the Fermi surface, λ comes out within 1%. The full mesh's density of states is within 3% of the converged one. The phonons' own mesh wasn't refined. At q = (0, 0, 0.5) and q = (0.5, 0, 0.5) in the reciprocal axes of the cell that is given, where a distortion would double the primitive cell, the phonons are merely interpolated, so an instability there could be missed."], "caution": "Some of these results are doubtful; see the notes after them.", "structure": {"cell": {"a": 8.345, "c": 5.44}, "sites": [["Ba", "6h", 0.3616, 0.0794, 0.25], ["Cr", "2c", "1/3", "2/3", 0.25], ["N", "6h", 0.1354, 0.6801, 0.25]], "relaxed_in": "r²SCAN", "starting_structure": "a calculated one from the Materials Project"}, "values": {"electron_phonon_coupling_lambda": null, "superconducting_temperature_K": null}, "ground_state": {"method": "r²SCAN", "program": "dft", "energy_above_hull_meV_per_atom": 0, "magnetic_order": "none"}, "notes_on_the_results": {"notes": ["No value is given. It is a semimetal or a poor metal, with a plasma energy of 1.2 eV in r²SCAN, whose few carriers depend too much on the functional and the mesh.", "The run's numbers follow all the same. They may be far off.", "Coupling: λ = 0.09, with 0.12 states per eV per atom at r²SCAN's Fermi level. The phonons that couple have a logarithmic mean of 17.6 meV and a root mean square of 35.2 meV, so λ⟨ω²⟩ = 111 meV². That product goes inversely as the mass of the atoms that move, so it weighs light atoms most, and compares the strength of scattering only between crystals of like masses. The highest phonon is 106.6 meV.", "Phonons under 20.8 meV give half of λ. By wavevector, the 5% of the zone that couples most strongly gives half. The three lowest of the 42 branches give 7%. By the atoms that move, Ba gives 0.05, Cr gives 0.02 and N gives 0.03.", "Transition: the isotropic Eliashberg equations give none down to 0.1 K with an assumed repulsion of μ* = 0.13, or even 0.10.", "The coupling makes the electrons 1 + λ = 1.09 times as heavy, and with that their heat capacity over the temperature is γ = 2.15 mJ/(mol K²) per formula unit. The bands alone give a plasma energy of E = 1.2 eV and a Fermi speed of v = 0.32 × 10⁶ m/s, in the mean over directions. With no isotropic transition, no gap, penetration depth or coherence length is given.", "The remaining notes are on the crystal's structure and ground state.", "The ground state's bands, in r²SCAN, touch or overlap only slightly, and that functional can close a real gap."], "on_the_method": {"known_error": "In our tests on 39 superconductors it gave 0.3 to 5.5 times the measured transition temperature, and typically 1.3 times, on 20 its λ was typically 1.5 times the value inferred from experiment, and a few metals that hardly superconduct, or don't, got transitions of up to 12 K. Those runs had passed the checks that this one failed."}}, "run_times": {"this_property": ["r²SCAN single point, 2 runs (14 atoms): 10 s (45 k-points) and 30 s (288 k-points) on 4 vCPUs (AMD EPYC).", "r²SCAN single point (14 atoms, 324 k-points): 8 s on 16 vCPUs (AMD EPYC).", "r²SCAN relaxation, 2 runs (14 atoms, 2 steps): 7 s (175 k-points) and 10 s (96 k-points) on 16 vCPUs (AMD EPYC).", "r²SCAN DFPT electron–phonon coupling with its ground state, Boltzmann resistivity and Eliashberg equations (14 atoms, 96 k-points, 12-point q-mesh, 2,592-point fine k- and q-mesh): 62 min on 60 vCPUs (Intel Xeon).", "Together these used 62 vCPU-hours."]}}